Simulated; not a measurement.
{"formula": "TcI2Cl2", "space_group": "Immm", "property": "magnetocrystalline anisotropy and orbital moments", "method": {"name": "r²SCAN with spin–orbit coupling, in the projected form, by second variation", "program": "dft", "known_error": "On insulators with first-row d³ or high-spin d⁵ ions in our tests, it missed the measured anisotropy by up to 0.35 meV per magnetic atom. On eight of those in the DFT code, second variation missed by up to 0.13 meV, which was half of that crystal's measured value, and gave the wrong sign for one with a tiny anisotropy. r²SCAN has no unique form for spins that can tilt. On 60 random magnets with small cells, in the DFT code but with older PAW data and coarser k-meshes, the spin–orbit part in its multicollinear form, which we trust less, differed from the projected form's by a median of 21%, and had the other sign for 6. In the projected form, second variation came within 10% of self-consistent runs for 56 of the 58 of those that had both."}, "notes": ["With 4d and 5d ions we have set three insulators against measurements, whose sizes are uncertain by a factor of two or three. For SrRu₂O₆ and NaOsO₃ r²SCAN gave the measured easy axis, but a smaller size, by up to about five times, or fifteen with canting left out. For (NH₄)₂ReF₆, with rubidium standing in for its ammonium, it gave about twice the size that a powder's susceptibility suggests, and the other sign.", "The anisotropy is for 0 K, and includes the dipolar energy. We haven't tested the orbital moments against measurements.", "The remaining notes are on the crystal's structure and ground state.", "Without a U, the gap in r²SCAN+rVV10 of a compound with moments on an open d shell can be several times too narrow.", "r²SCAN+rVV10 can choose the wrong magnetic order, or give one to a crystal that really has none."], "caution": "Some of these results are doubtful; see the notes after them.", "values": {"anisotropy_constant_MJ_per_m3": 0.29, "anisotropy_energy_meV_per_magnetic_atom": 0.25, "easy_axis": "b", "hard_axis": "c", "direction_is_clear_of_the_known_error": false, "orbital_moments_μB": {"spins along b": {"Tc": 0.051, "Cl": 0.0}, "spins along a": {"Tc": 0.045, "Cl": 0.005}}}, "structure": {"cell": {"a": 7.388, "b": 8.098, "c": 9.371}, "sites": [["Tc", "4e", 0.2144, 0, 0], ["I", "4i", 0, 0, 0.2311], ["I", "4j", 0.5, 0, 0.1923], ["Cl", "8n", 0.226, 0.2869, 0]], "relaxed_in": "r²SCAN+rVV10", "starting_structure": "a calculated one from the Alexandria database"}, "ground_state": {"method": "r²SCAN+rVV10", "program": "dft", "energy_above_hull_meV_per_atom": 11, "magnetic_order": "antiferromagnetic"}, "notes_on_the_results": {"notes": ["In the calculated order, spins are opposed in all of the Tc–Tc pairs at 3.17 Å and in all at 4.22 Å. The real crystal's pattern can be another.", "Spin–orbit coupling is added to the collinear state by second variation. In r²SCAN the spin moments within atomic spheres are Tc ±1.67, Cl ±0.10 μB. Without spin–orbit coupling, and on a rough k-mesh, the gap is about 0.9 eV.", "The easiest direction comes out as b. Spins along a cost 0.250 meV per magnetic atom more, and along c, the hardest, 0.483. The barrier between the first two is K = 0.286 MJ/m³, to within about 0.039 from the k-points and their smearing. In our tests on insulators semilocal functionals have missed by as much as this K, so which direction is easiest is in some doubt.", "In meV per magnetic atom, the energy along a less that along b is made of +0.232 from spin–orbit coupling in second variation and +0.019 from the dipolar fields between the atoms (without a sample's shape). Half the change in each element's spin–orbit energy is Tc −0.584, I +1.036, Cl −0.354. That splits what two elements cause together equally between them, and would add up to the first part if second order were exact.", "Orbital moments are means over a site's atoms, projected on orthogonalised (Löwdin) atomic orbitals, in second variation, and positive where parallel to the atom's spin.", "The elements' parts nearly cancel, so second variation may be far off a self-consistent result.", "The dipolar part is summed over the spin density of the run without spin–orbit coupling. It leaves out each atom's field on itself, taking an atom to be all the points that lie nearest to it. With touching spheres as the atoms, it would be +0.015 meV per magnetic atom, in place of +0.019.", "In its projected form, r²SCAN sees the spin density only along the direction that is being tested, so a tilt of the spins away from that direction has no exchange field.", "The finest k-mesh has 512 points, with a smearing of 0.05 eV. The directions are compared by their free energies at that smearing. The PAW data and the cutoff, of 528 eV, are the defaults of the DFT code."]}, "run_times": {"this_property": ["r²SCAN single point (10 atoms, 4×4×4 k-mesh, spin-polarised): 20 s on 4 vCPUs (Intel Xeon).", "NumPy and SciPy, dipolar sum over the spin density: 7 s on 4 vCPUs (Intel Xeon).", "r²SCAN single point with force-theorem magnetic anisotropy, continued from the converged state (10 atoms, 4×4×4 k-mesh, 8×8×8 k-mesh for the non-self-consistent bands, spin-polarised): 2.6 min on 4 vCPUs (Intel Xeon).", "Together these used 12 vCPU-minutes."]}}